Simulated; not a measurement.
{"material": "amorphous SiO₂/largely crystalline HfO₂ with an oxide layer of 75% Gd and 25% Zr", "family": "dipole layers between amorphous silica and largely crystalline hafnia", "design": {"dopant": "Zr", "codopant": "Gd", "share": 75}, "added_cations_1e14_per_cm2": {"Gd": 5.44, "Zr": 1.81}, "method": "Learned potentials made this structure. NEP89 quenched the two films, and PET-MAD relaxed them, and then, with every mass set to 25 u, melted the middle of the stack at 5000 K, held it at 3200 K for 4.5 ps, cooled it to 1400 K in 9 ps and then to 100 K, and relaxed it. r²SCAN in VASP at 420 eV (PAW, Γ point, dipole correction) then relaxed it for up to 12 steps, towards 0.12 eV/Å. Atoms tagged 0 stayed where the potentials put them, and those tagged 2 moved as one body. A threshold shift is the vacuum step of a blank, which is the same stack with a layer of HfO₂, less this stack's. The learned potential is poor for open 4f shells, so it melted Y in place of Gd, and only the DFT relaxation tells the two apart. There Gd is trivalent, with its 4f electrons held in the core, so their levels are left out of the gap. Our DFT code has no PAW file of Eu, Gd or Yb with 4f in the core, so VASP calculated these cells. The undoped ones are our DFT code's.", "check_against_measurements": "This method missed its check: for six elements, differences between mean shifts were 0.32 V off, where 0.25 was allowed and predicting no change gives 0.44. That supports a large change's direction, and not its size. The other quantities are unchecked. Measured with Gd alone, in other stacks: about −0.35 V from a cap of unknown dose, though +0.11 V without the gate's silicon overlayer (Caraveo-Frescas et al., Applied Physics Letters, 2012). No measured shift was compared for Zr.", "limits": "There is no silicon channel, gate metal or fixed charge, and the layer was put at the interface by hand. The potentials have no explicit long-range electrostatics. PET-MAD's energies favour large dipoles more than r²SCAN's do, so it probably exaggerates differences between layers. The slab's free faces can set its gap. The melt's height is fixed by an assumed volume for each oxide, which the added thickness mostly repeats.", "note": "This is one small glass. Its step scatters from glass to glass by 0.6 to 1.2 V, depending on the layer, so only the mean of many is a prediction. A state's shares are of its weight inside VASP's PAW spheres, and another division would give other shares.", "zero_of_the_shifts": "The blank only adds HfO₂ to HfO₂, which should shift nothing, yet its vacuum step lies 0.26 ± 0.05 V from that of the stack with no layer, for an unknown cause. So the zero of these shifts is unsure by about that much, and those from the blank were mostly more negative than the measured ones. This layer's mean shift is negative from the blank and positive from the stack with no layer, so the calculation doesn't show which way it moves a threshold.", "threshold_shift_of_all_cells_V": {"mean": -0.244, "standard_error": 0.07, "cells": 128, "mean_from_the_stack_with_no_layer": 0.021}, "r2SCAN": {"vacuum_step_hafnia_less_silica_eV": -1.476, "slab_gap_eV": 4.046, "highest_filled_state_shares": {"O": 0.94, "Si": 0.0, "Hf": 0.03, "Gd": 0.02, "Zr": 0.0}, "lowest_empty_state_shares": {"O": 0.16, "Si": 0.0, "Hf": 0.82, "Gd": 0.02, "Zr": 0.0}, "threshold_shift_V": -0.094, "largest_force_left_eV_per_angstrom": 0.138, "dopants": {"Gd": {"effective_coordination_number": 5.31, "oxygen_bond_angstrom": 2.317, "share_of_its_oxygens_on_Si": 0.11, "share_of_its_oxygens_on_Hf": 0.85}, "Zr": {"effective_coordination_number": 3.91, "oxygen_bond_angstrom": 2.007, "share_of_its_oxygens_on_Si": 0.38, "share_of_its_oxygens_on_Hf": 0.5}}, "Si_O_Si_bridges": 44, "oxygens_on_one_Si": 8, "O_O_bonds": 0}, "structure_from_the_learned_potentials": {"cell_angstrom": [10.5, 10.5, 29.0], "elements": "O Si Si O O Si Si O O Si O O O O O O Si Si O O O O O Si O O O O O Si O O Si Si Si O O O O O Si O Si O O Si O Si O O O O O O Si Si Si O Si O Si O O O O O Si Si Si O O O O O O O Hf O O Hf Hf O Hf O Hf O O Hf O O O Hf O O Hf O Hf O O Hf O O O O Hf O O O Hf Hf O O O Hf O Hf O Hf O O O Hf O Hf O Hf O O O Hf O O Hf O O Hf O Hf O O O Hf O O Gd Zr O O O O O Gd O O Gd O Zr O O Gd O Gd Gd O O", "tags": "011101101001001000001100111100000101100011010011010001100011010011011000122121121211212112122221111211222212211222212111211221121211122122112122111111111111111111111", "positions_angstrom": [[3.617, 1.126, 7.26], [0.922, 0.702, 11.404], [10.247, 9.288, 13.241], [8.307, 1.444, 10.129], [2.63, 7.328, 5.434], [6.952, 6.759, 11.655], [3.283, 2.152, 11.421], [6.095, 4.151, 5.67], [6.601, 3.767, 14.327], [1.507, 3.139, 6.056], [9.418, 0.23, 5.887], [2.035, 10.04, 11.424], [2.141, 4.634, 5.817], [0.182, 6.115, 5.879], [6.289, 3.026, 10.032], [10.441, 2.784, 5.724], [6.279, 2.517, 5.861], [1.749, 6.162, 6.21], [7.219, 9.412, 6.739], [8.988, 1.961, 7.81], [4.148, 0.847, 11.901], [3.975, 3.396, 14.882], [2.459, 2.173, 5.16], [8.832, 9.543, 6.84], [9.25, 4.282, 13.848], [4.302, 8.953, 10.564], [8.215, 6.744, 10.68], [2.001, 6.853, 12.496], [9.32, 8.074, 6.444], [2.61, 7.685, 8.529], [4.846, 8.746, 6.2], [6.202, 2.205, 7.46], [6.778, 5.261, 6.661], [7.771, 4.108, 13.273], [9.443, 6.507, 6.815], [0.248, 0.905, 9.943], [4.537, 6.287, 14.176], [1.699, 2.822, 7.651], [9.465, 6.393, 8.447], [7.808, 2.2, 5.409], [1.048, 7.274, 11.28], [5.602, 6.567, 10.767], [3.26, 8.761, 5.977], [1.795, 7.907, 9.932], [5.09, 1.649, 5.144], [9.194, 1.832, 6.185], [2.979, 1.831, 9.837], [3.609, 9.798, 11.769], [9.324, 9.931, 8.339], [8.765, 4.209, 10.022], [3.969, 6.852, 8.843], [2.619, 8.9, 7.455], [6.53, 4.688, 8.161], [10.482, 8.386, 11.908], [7.84, 2.943, 10.532], [3.077, 2.262, 8.287], [6.088, 8.315, 7.106], [6.265, 6.781, 6.616], [9.29, 5.781, 9.941], [1.688, 2.063, 11.988], [3.602, 1.123, 5.629], [3.961, 3.504, 11.927], [8.343, 5.433, 6.316], [1.749, 6.509, 7.817], [10.368, 0.414, 12.654], [6.714, 8.076, 12.506], [5.746, 3.326, 8.538], [9.373, 0.914, 9.035], [4.979, 7.687, 9.804], [5.972, 8.356, 8.739], [3.092, 10.142, 5.127], [4.138, 3.494, 8.387], [9.293, 2.396, 15.668], [0.334, 7.855, 21.85], [0.382, 9.606, 23.805], [1.361, 1.21, 15.081], [1.748, 9.604, 22.33], [5.618, 8.263, 17.905], [9.835, 6.796, 15.491], [6.997, 2.598, 22.348], [0.058, 0.712, 19.817], [5.586, 0.853, 21.86], [8.591, 8.234, 15.79], [4.574, 2.321, 19.472], [9.589, 4.349, 23.44], [1.622, 2.338, 20.215], [8.441, 9.602, 23.87], [5.943, 0.888, 19.76], [3.301, 7.23, 19.172], [8.108, 4.348, 22.062], [9.379, 6.224, 19.898], [6.997, 6.099, 22.348], [3.184, 9.603, 23.864], [8.443, 6.102, 23.87], [1.748, 2.604, 22.327], [9.37, 10.064, 16.55], [4.926, 8.132, 19.743], [0.91, 9.1, 14.408], [6.507, 0.724, 17.826], [7.0, 9.6, 22.344], [1.722, 9.914, 20.198], [7.902, 4.073, 17.73], [5.627, 2.598, 23.821], [5.582, 4.347, 21.862], [1.747, 6.105, 22.33], [2.863, 7.855, 22.046], [4.707, 5.121, 18.166], [8.112, 7.85, 22.057], [9.587, 7.851, 23.44], [2.676, 5.278, 18.242], [9.611, 9.407, 19.647], [5.583, 7.844, 21.861], [8.442, 2.598, 23.874], [9.589, 0.851, 23.439], [5.628, 6.096, 23.821], [5.046, 9.996, 16.87], [0.332, 4.353, 21.848], [8.214, 7.853, 19.575], [4.299, 10.133, 19.255], [1.08, 3.761, 15.149], [0.384, 2.604, 23.806], [0.79, 10.097, 16.384], [7.076, 2.473, 20.229], [4.33, 4.352, 23.442], [5.627, 9.6, 23.811], [2.607, 2.584, 15.961], [6.6, 6.51, 20.073], [2.866, 0.852, 22.044], [6.783, 9.436, 20.225], [4.33, 7.851, 23.442], [0.519, 4.848, 17.905], [1.33, 8.502, 17.31], [2.916, 1.368, 18.967], [2.862, 4.356, 22.046], [0.383, 6.102, 23.806], [5.636, 8.559, 14.118], [0.336, 0.858, 21.848], [4.332, 0.851, 23.441], [4.15, 8.477, 15.717], [1.021, 0.844, 18.012], [8.114, 0.85, 22.054], [10.332, 4.501, 19.723], [3.185, 2.603, 23.857], [3.185, 6.105, 23.861], [2.416, 7.397, 14.561], [10.487, 2.45, 14.185], [2.671, 3.223, 17.831], [6.973, 5.37, 12.54], [8.304, 7.64, 17.71], [3.865, 9.02, 13.15], [6.12, 10.125, 15.22], [5.059, 6.541, 16.505], [1.532, 5.707, 20.068], [0.181, 5.982, 10.735], [9.615, 4.831, 16.193], [6.787, 7.391, 15.336], [4.858, 4.438, 13.509], [7.889, 2.924, 12.153], [8.838, 9.131, 13.944], [1.078, 7.976, 19.376], [2.817, 6.057, 16.46], [6.28, 4.351, 19.359], [8.339, 1.94, 17.52], [9.612, 2.442, 19.319], [3.502, 0.855, 16.896]]}, "structure_after_r2SCAN": {"cell_angstrom": [10.5, 10.5, 29.0], "elements": "O Si Si O O Si Si O O Si O O O O O O Si Si O O O O O Si O O O O O Si O O Si Si Si O O O O O Si O Si O O Si O Si O O O O O O Si Si Si O Si O Si O O O O O Si Si Si O O O O O O O Hf O O Hf Hf O Hf O Hf O O Hf O O O Hf O O Hf O Hf O O Hf O O O O Hf O O O Hf Hf O O O Hf O Hf O Hf O O O Hf O Hf O Hf O O O Hf O O Hf O O Hf O Hf O O O Hf O O Gd Zr O O O O O Gd O O Gd O Zr O O Gd O Gd Gd O O", "tags": "011101101001001000001100111100000101100011010011010001100011010011011000122121121211212112122221111211222212211222212111211221121211122122112122111111111111111111111", "positions_angstrom": [[3.617, 1.126, 7.26], [0.949, 0.686, 11.32], [10.262, 9.256, 13.081], [8.34, 1.404, 10.138], [2.63, 7.328, 5.434], [6.978, 6.691, 11.579], [3.284, 2.148, 11.385], [6.095, 4.151, 5.67], [6.666, 3.786, 14.32], [1.507, 3.139, 6.056], [9.418, 0.23, 5.887], [2.064, 10.036, 11.378], [2.141, 4.634, 5.817], [0.182, 6.115, 5.879], [6.312, 3.004, 10.022], [10.441, 2.784, 5.724], [6.279, 2.517, 5.861], [1.749, 6.162, 6.21], [7.219, 9.412, 6.739], [8.988, 1.961, 7.81], [4.15, 0.86, 11.895], [4.089, 3.343, 14.745], [2.459, 2.173, 5.16], [8.832, 9.543, 6.84], [9.325, 4.266, 13.782], [4.324, 8.94, 10.565], [8.257, 6.678, 10.641], [1.987, 6.81, 12.495], [9.32, 8.074, 6.444], [2.61, 7.685, 8.529], [4.846, 8.746, 6.2], [6.202, 2.205, 7.46], [6.778, 5.261, 6.661], [7.83, 4.077, 13.25], [9.443, 6.507, 6.815], [0.299, 0.928, 9.861], [4.605, 6.238, 14.044], [1.699, 2.822, 7.651], [9.465, 6.393, 8.447], [7.808, 2.2, 5.409], [1.075, 7.208, 11.25], [5.62, 6.508, 10.706], [3.26, 8.761, 5.977], [1.812, 7.885, 9.928], [5.09, 1.649, 5.144], [9.194, 1.832, 6.185], [2.977, 1.794, 9.817], [3.633, 9.799, 11.763], [9.324, 9.931, 8.339], [8.808, 4.15, 9.997], [3.969, 6.852, 8.843], [2.619, 8.9, 7.455], [6.53, 4.688, 8.161], [10.485, 8.343, 11.767], [7.862, 2.904, 10.521], [3.077, 2.262, 8.287], [6.088, 8.315, 7.106], [6.265, 6.781, 6.616], [9.335, 5.72, 9.915], [1.68, 2.055, 11.95], [3.602, 1.123, 5.629], [3.951, 3.523, 11.816], [8.343, 5.433, 6.316], [1.749, 6.509, 7.817], [10.359, 0.382, 12.526], [6.735, 8.01, 12.416], [5.746, 3.326, 8.538], [9.388, 0.91, 9.02], [4.987, 7.674, 9.802], [5.972, 8.356, 8.739], [3.092, 10.142, 5.127], [4.138, 3.494, 8.387], [9.424, 2.27, 15.484], [0.534, 7.561, 21.597], [0.583, 9.312, 23.552], [1.458, 1.134, 14.911], [1.948, 9.311, 22.077], [5.946, 8.016, 17.736], [10.151, 6.766, 15.17], [7.197, 2.304, 22.095], [0.22, 0.429, 19.597], [5.786, 0.559, 21.607], [8.726, 8.056, 15.557], [4.731, 2.035, 19.282], [9.789, 4.055, 23.187], [1.804, 2.048, 19.998], [8.641, 9.308, 23.617], [6.101, 0.604, 19.533], [3.543, 6.978, 18.891], [8.309, 4.054, 21.809], [9.504, 5.926, 19.748], [7.197, 5.805, 22.095], [3.384, 9.309, 23.611], [8.643, 5.808, 23.617], [1.948, 2.31, 22.074], [9.448, 9.846, 16.406], [5.161, 7.863, 19.524], [0.942, 9.1, 14.22], [6.651, 0.484, 17.62], [7.2, 9.306, 22.091], [1.882, 9.635, 19.937], [8.079, 3.882, 17.596], [5.827, 2.304, 23.568], [5.782, 4.054, 21.609], [1.947, 5.811, 22.077], [3.063, 7.561, 21.793], [4.842, 4.776, 17.966], [8.312, 7.556, 21.804], [9.787, 7.557, 23.187], [2.845, 4.98, 18.114], [9.768, 9.116, 19.358], [5.783, 7.55, 21.608], [8.642, 2.304, 23.62], [9.789, 0.558, 23.186], [5.828, 5.802, 23.568], [5.152, 9.763, 16.722], [0.532, 4.059, 21.596], [8.392, 7.532, 19.257], [4.473, 9.85, 18.994], [1.233, 3.682, 15.011], [0.584, 2.31, 23.553], [0.857, 10.011, 16.132], [7.27, 2.143, 19.991], [4.53, 4.058, 23.189], [5.827, 9.306, 23.558], [2.741, 2.443, 15.769], [6.766, 6.266, 19.807], [3.066, 0.558, 21.791], [6.969, 9.164, 19.995], [4.531, 7.557, 23.189], [0.666, 4.666, 17.757], [1.543, 8.378, 16.912], [3.084, 1.118, 18.724], [3.062, 4.063, 21.793], [0.583, 5.808, 23.554], [5.599, 8.328, 14.008], [0.537, 0.564, 21.595], [4.532, 0.557, 23.188], [4.229, 8.243, 15.696], [1.157, 0.621, 17.81], [8.314, 0.557, 21.8], [10.485, 4.228, 19.545], [3.385, 2.309, 23.604], [3.385, 5.811, 23.608], [2.23, 7.21, 14.678], [10.611, 2.446, 14.004], [2.77, 2.966, 17.659], [7.01, 5.299, 12.46], [8.714, 7.113, 17.421], [3.898, 9.025, 13.133], [6.181, 9.871, 15.078], [5.201, 6.297, 16.372], [1.721, 5.466, 19.881], [0.234, 5.898, 10.694], [9.696, 4.833, 16.115], [6.95, 7.187, 15.159], [4.934, 4.409, 13.369], [7.919, 2.887, 12.139], [8.869, 9.044, 13.795], [1.276, 7.718, 19.019], [2.91, 5.791, 16.371], [6.439, 4.06, 19.166], [8.488, 1.719, 17.334], [9.814, 2.2, 19.16], [3.656, 0.686, 16.686]]}, "run_times": ["melt and quench of 2 cells with the learned potential PET-MAD, 64 runs (165 atoms): 2,067 to 12,737 s each on 4 vCPUs (AMD EPYC, Intel Xeon).", "r²SCAN relaxation in VASP, 128 runs (165 atoms): 1,001 to 4,158 s each on 16 vCPUs (AMD EPYC, Intel Xeon).", "HSE06 single point in VASP, 4 runs (165 atoms): 1,374 to 1,859 s each on 16 vCPUs (AMD EPYC, Intel Xeon)."]}